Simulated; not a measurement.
{"formula": "Li2AgTiF8", "space_group": "Cmmm", "property": "magnetic ground state among collinear orders", "method": {"name": "r²SCAN", "program": "dft", "known_error": "On insulators without a U in our tests, it told rightly whether a magnet has a net moment or is an antiferromagnet in 124 of 135, missed measured ordered moments by 0.4 μB on average, and gave an order to 9 of 22 that really have none. Its competing phases and elements may have used any of our builds. Put on one zero, their energies agreed within 0.13 meV per atom in nine of ten, but about one magnetic run in fifty ended in another state."}, "notes": ["The moments are spins alone, and a site's is that within a sphere whose radius is about 0.4 of its atom's shortest bond.", "A label such as F1 counts that element's sites, in the structure's order."], "caution": "Some of these results are doubtful; see the notes after them.", "structure": {"cell": {"a": 6.509, "b": 6.526, "c": 6.633}, "sites": [["Li", "4k", 0, 0, 0.2401], ["Ag", "2b", 0.5, 0, 0], ["Ti", "2c", 0.5, 0, 0.5], ["F", "4g", 0.1898, 0, 0], ["F", "4h", 0.2156, 0, 0.5], ["F", "8n", 0, 0.3001, 0.2945]], "relaxed_in": "r²SCAN", "starting_structure": "a calculated one from the Alexandria database"}, "values": {"magnetic_order": "antiferromagnetic", "kind_of_order_is_decided_in_this_method": true, "net_moment_μB_per_formula_unit": 0.0, "site_moments_μB": {"Ag": [0.53, -0.53], "F1": [0.12, -0.12]}, "list_of_orders": [{"order": "the ground state's order (spins opposed in half of the Ag–Ag pairs at 4.61 Å and all at 6.63 Å)", "energy_meV_per_magnetic_atom": -19.4}, {"order": "spins opposed in half of the Ag–Ag pairs at 4.61 Å and none at 6.63 Å", "energy_meV_per_magnetic_atom": -15.7}, {"order": "spins opposed in none of the Ag–Ag pairs at 4.61 Å and all at 6.63 Å", "energy_meV_per_magnetic_atom": -3.9}, {"order": "spins opposed in all of the Ag–Ag pairs at 4.61 Å and all at 6.63 Å", "energy_meV_per_magnetic_atom": -3.8}, {"order": "parallel spins", "energy_meV_per_magnetic_atom": 0}]}, "ground_state": {"method": "r²SCAN", "program": "dft", "energy_above_hull_meV_per_atom": 47}, "notes_on_the_results": {"notes": ["By their coarse meshes of k-points, the list's energies can be several meV off.", "Spins are opposed in half of the Ag–Ag pairs at 4.61 Å and in all at 6.51 Å. The spins form alternating (111) layers, 3.8 Å apart.", "This is the lowest state found from seven collinear starts. The list's distances and energies, per Ag, are from rougher runs with fewer k-points, on the structure relaxed from parallel spins. With the full k-points, and relaxed only where that promised a gain, this state lies 19.4 meV per Ag below parallel spins. Relaxing this order promised next to no gain, so its structure is the one to which the parallel start relaxed. The list leaves out further states, from +0.1 up.", "Without a U, the gap in r²SCAN of a compound with moments on an open d shell can be several times too narrow."]}}